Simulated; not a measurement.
{"title": "Al dissolved in NiSi", "series": ["Al in silicides, between the sites", "Al in silicides, on a metal's site", "Al in silicides, on a non-metal's site", "Guests in NiSi, between the sites", "Guests in NiSi, on the Ni site", "Guests in NiSi, on the Si site"], "method": "Plane-wave PAW DFT in our DFT code, in a neutral periodic cell of the ideal crystal, of fixed size, at 0 K, with no zero-point energy or spin–orbit coupling. The learned potential PET-MAD-S 1.6 proposed starting structures, and gives none of the values. r²SCAN relaxed them with quicker settings: a 2×2×2 k-mesh, a smearing of 0.2 eV, coarser grids, larger cores for a host's late metals, and plane waves that fade out around 390 eV. r²SCAN's energies are single points at those structures, on a 6×6×6 mesh (interpolated from a coarser one) with that cutoff at 510 eV and a search for lower electronic and magnetic states, and are extrapolated from a smearing of 0.1 eV to none. PBEsol, RPBE and optB86b-vdW gave single points on the coarse mesh, with spin only where r²SCAN has moments and with those structures stretched to each one's own lattice, and take r²SCAN's correction for the mesh.", "definitions": "A solution energy is that of putting one guest atom in the crystal, and is positive where that costs energy. The guest comes from face-centred cubic Al. A removed host atom goes to a reservoir at either of two limits. Each is where the host meets that pure element (face-centred cubic Ni; diamond-cubic Si) or, if that comes first, where the other element's vacancies cost nothing. Each method has its own limits, which are named as in r²SCAN. These are outer bounds, which ignore antisites, the host's other compounds and any that the guest would form. A relaxation volume is by how much the defect would swell the crystal at a fixed shape (which the bulk modulus also assumes), from the cell's pressure. The strain energy is roughly what that swelling would take off the solution energy, and hasn't been taken off. A route's highest saddle includes the making of any vacancy, and so is its activation energy in equilibrium, along its easiest direction. Routes and sites that aren't listed aren't compared, and may be lower.", "known_errors": "These solution energies haven't been checked against measurements. Interstitials' barriers in compounds haven't been checked against measurements. In compounds, activation energies were on average 51% off the measured ones, and 9 of 10 were too high. That misses our mark for the values. In tests, a final mesh 1.6 times as dense moved 9 solution energies by 0.03 eV on average (0.9% of their size, and 0.06 eV at most). Cells of twice the size moved 15 solution energies by 0.05 eV on average (1.4% of their size, and 0.19 eV at most). VASP in our DFT code's place moved 9 solution energies by 0.01 eV on average (0.3% of their size, and 0.03 eV at most).", "doubts": ["Some of these results are doubtful; see the notes after them."], "host": {"name": "NiSi", "structure": "MnP type", "space_group": "Pnma (62)", "r²SCAN lattice constants, Å": [5.113, 3.343, 5.57], "r²SCAN bulk modulus, GPa": 182, "supercell": "96 sites, at least 11.14 Å from their images", "formation energy, eV per atom": {"r²SCAN": -0.47, "PBEsol": -0.59, "RPBE": -0.46, "optB86b-vdW": -0.49}, "r²SCAN mean Bader charges, e": {"Ni": -0.53, "Si": 0.53}, "r²SCAN chemical potentials, in eV from the pure elements'": {"Ni-rich": {"Ni": 0.0, "Si": -0.95}, "Si-rich": {"Ni": -0.95, "Si": 0.0}}}, "sites": {"on the Ni site": {"solution energy, eV": {"against pure Ni": {"r²SCAN": 2.26, "PBEsol": 2.28, "RPBE": 2.08, "optB86b-vdW": 2.16}, "Ni-rich": {"r²SCAN": 2.26, "PBEsol": 2.28, "RPBE": 2.08, "optB86b-vdW": 2.16}, "Si-rich": {"r²SCAN": 1.32, "PBEsol": 1.1, "RPBE": 1.16, "optB86b-vdW": 1.18}}, "agreement": "r²SCAN, PBEsol, RPBE and optB86b-vdW put its value against pure Ni from 2.08 to 2.28 eV, a spread of 9% of r²SCAN's value.", "in r²SCAN": {"guest's nearest atoms' distances, Å": {"Si": [2.42, 2.49, 2.5, 2.51, 2.52, 2.54], "Ni": [2.54, 2.61, 2.61, 2.66]}, "guest's Bader charge, e": 2.12, "guest's Bader volume, Å³": 4.9, "guest's moment, μB": 0.0, "relaxation volume, Å³": 7.8, "those distances in the perfect crystal, Å": {"Si": [2.26, 2.31, 2.31, 2.36, 2.39, 2.39], "Ni": [2.65, 2.65, 2.69, 2.69]}, "guest's distance from the site, Å": 0.1, "largest move of a host atom, Å": 0.19, "strain energy of the fixed cell, eV": 0.03, "atoms around the guest (x y z from it, Å)": "Si 1.85 0.00 1.56; Si 1.02 1.75 -1.46; Si 1.02 -1.75 -1.46; Si -1.67 -1.79 0.56; Si -1.67 1.80 0.56; Ni -2.44 0.00 -0.72; Si -0.86 0.00 -2.40; Ni 0.11 -1.65 2.01; Ni 0.11 1.65 2.02; Ni 2.56 0.00 -0.73; Ni 0.03 -3.31 -0.10; Ni 0.04 3.32 -0.10; Si -0.85 0.00 3.30"}}, "on the Si site": {"solution energy, eV": {"against pure Si": {"r²SCAN": -0.17, "PBEsol": 0.04, "RPBE": -0.18, "optB86b-vdW": -0.18}, "Ni-rich": {"r²SCAN": -1.12, "PBEsol": -1.15, "RPBE": -1.11, "optB86b-vdW": -1.16}, "Si-rich": {"r²SCAN": -0.17, "PBEsol": 0.04, "RPBE": -0.18, "optB86b-vdW": -0.18}}, "agreement": "r²SCAN, PBEsol, RPBE and optB86b-vdW put its value against pure Si from -0.18 to 0.04 eV, a spread of 129% of r²SCAN's value, and differ on its sign.", "in r²SCAN": {"guest's nearest atoms' distances, Å": {"Ni": [2.37, 2.37, 2.37, 2.43, 2.44, 2.47], "Si": [2.67, 2.68, 3.06, 3.07]}, "guest's Bader charge, e": 1.99, "guest's Bader volume, Å³": 5.6, "guest's moment, μB": 0.0, "relaxation volume, Å³": 1.6, "those distances in the perfect crystal, Å": {"Ni": [2.26, 2.31, 2.31, 2.36, 2.39, 2.39], "Si": [2.65, 2.65]}, "guest's distance from the site, Å": 0.09, "largest move of a host atom, Å": 0.12, "strain energy of the fixed cell, eV": 0.0, "atoms around the guest (x y z from it, Å)": "Ni -1.72 0.00 1.63; Ni 0.99 1.78 -1.21; Ni 0.99 -1.78 -1.21; Ni -1.64 1.73 -0.50; Ni -1.64 -1.73 -0.50; Ni 0.89 0.00 2.30; Si 1.82 1.68 1.02; Si 1.82 -1.68 1.02; Si 2.52 0.00 -1.73; Si -2.54 0.00 -1.72; Si -0.72 -1.68 -2.67; Si -0.72 1.69 -2.67; Si -0.01 3.34 0.11; Si -0.01 -3.34 0.11; Ni 0.87 0.00 -3.26; Si -0.72 -1.66 2.86; Si -0.72 1.66 2.86"}}, "added, as an interstitial": {"solution energy, eV": {"r²SCAN": 2.21, "PBEsol": 2.21, "RPBE": 2.06, "optB86b-vdW": 2.14}, "agreement": "r²SCAN, PBEsol, RPBE and optB86b-vdW put it from 2.06 to 2.21 eV, a spread of 7% of r²SCAN's value.", "in r²SCAN": {"form": "The guest is on a site of Ni, 0.05 Å from its centre. An atom of Ni (2.4 Å from the guest) lies off the sites, 2.15 Å from an atom of Si.", "guest's nearest atoms' distances, Å": {"Ni": [2.37, 2.56, 2.63, 2.63, 2.75], "Si": [2.45, 2.51, 2.52, 2.66, 2.66, 2.75]}, "guest's Bader charge, e": 2.12, "guest's Bader volume, Å³": 5.1, "guest's moment, μB": 0.0, "relaxation volume, Å³": 20.4, "atoms around the guest (x y z from it, Å)": "Ni 1.00 0.00 -2.15; Si 1.84 0.00 1.62; Si -1.67 -1.78 0.60; Si -1.67 1.79 0.60; Ni -2.47 0.00 -0.67; Ni 0.11 -1.66 2.04; Ni 0.11 1.66 2.04; Si 1.07 2.01 -1.38; Si 1.07 -2.00 -1.39; Ni 2.69 0.00 -0.56; Si -1.13 0.00 -2.51; Ni 0.01 -3.36 0.00; Ni 0.01 3.37 0.00; Si -0.86 0.00 3.32", "strain energy of the fixed cell, eV": 0.21}}}, "compared": {"Ni-rich": {"lowest of these sites": {"r²SCAN": "Si site", "PBEsol": "Si site", "RPBE": "Si site", "optB86b-vdW": "Si site"}, "each route's highest saddle over the guest on its lowest site, eV": {"as an interstitial": {"r²SCAN": 4.88, "PBEsol": 4.92, "RPBE": 4.55, "optB86b-vdW": 4.81}, "by Si vacancies": {"r²SCAN": 2.19, "PBEsol": 2.39, "RPBE": 1.95, "optB86b-vdW": 2.24}}, "lowest of these routes": {"r²SCAN": "by Si vacancies", "PBEsol": "by Si vacancies", "RPBE": "by Si vacancies", "optB86b-vdW": "by Si vacancies"}}, "Si-rich": {"lowest of these sites": {"r²SCAN": "Si site", "PBEsol": "Si site", "RPBE": "Si site", "optB86b-vdW": "Si site"}, "each route's highest saddle over the guest on its lowest site, eV": {"as an interstitial": {"r²SCAN": 3.93, "PBEsol": 3.74, "RPBE": 3.63, "optB86b-vdW": 3.82}, "by Si vacancies": {"r²SCAN": 3.14, "PBEsol": 3.57, "RPBE": 2.88, "optB86b-vdW": 3.22}}, "lowest of these routes": {"r²SCAN": "by Si vacancies", "PBEsol": "by Si vacancies", "RPBE": "by Si vacancies", "optB86b-vdW": "by Si vacancies"}}}, "notes_on_the_results": {"doubts": ["The route by Si vacancies has doubts, which its own record lists."]}, "run_times": ["r²SCAN relaxation of the perfect supercell, in our DFT code (96 atoms): 26 s on 16 vCPUs (AMD EPYC).", "r²SCAN single points at the full cutoff, on the fine mesh with a search for lower electronic states, and on the coarse mesh, in our DFT code, 9 runs (96 to 97 atoms): 724 to 1,103 s each on 16 vCPUs (AMD EPYC).", "single points in PBEsol, RPBE, optB86b-vdW, in our DFT code, 4 runs (96 to 97 atoms): 66 to 814 s each on 8 vCPUs (AMD EPYC).", "relaxations of a reference crystal or molecule in each functional, in our DFT code, 8 runs (1 to 8 atoms): 4 to 66 s each on 8 vCPUs (AMD EPYC).", "a search for single sites' forms with the learned potential PET-MAD-S 1.6, which only proposes structures, 2 runs (96 atoms): 48 to 53 s each on 4 vCPUs (Intel Xeon).", "r²SCAN relaxations of one site, in our DFT code, 2 runs (96 atoms): 37 s each on 8 vCPUs (AMD EPYC).", "a search for forms and paths with the learned potential PET-MAD-S 1.6, which only proposes structures (97 atoms): 710 s on 8 vCPUs (Intel Xeon).", "a stretch of the search for the lowest path, which is many r²SCAN relaxations and elastic bands, in our DFT code (97 atoms): 1,594 s on 16 vCPUs (AMD EPYC)."]}